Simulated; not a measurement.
{"formula": "K4OBr2", "space_group": "I4/mmm", "property": "Seebeck coefficient against doping and temperature", "of": {"carriers": "holes"}, "method": {"name": "Boltzmann equation at a constant relaxation time, on r²SCAN's bands with spin–orbit coupling and without rVV10", "program": "The DFT code and BoltzTraP2 26.3.1", "known_error": "In our only tests with gaps over 1 eV in r²SCAN, on three oxides and TiCoSb, whose gaps reach 2.2 eV, it fell short of all 14 measured coefficients, typically by a third. Our checks add no k-points between the lines that a note describes, so a value can occasionally be off by several times what they show, above all where many bands cross near an edge, as in a supercell."}, "notes": ["Each mass is that of one parabolic band with as many holes and the same conductivity or Seebeck coefficient.", "While one sign of carrier conducts, the coefficient depends on how the relaxation time changes with energy, and not on its length. The second set of values has scattering in proportion to the density of states, which in doped crystals missed measurements by more, nearly always falling short, and sometimes had the wrong sign.", "Doping only moves the Fermi level in the static crystal's bands, which is crude at 10²¹ per cm³. Phonon drag and polarons are left out, and whether the crystal can be so doped or so heated isn't calculated.", "The remaining notes are on the crystal's structure and ground state.", "The gap in r²SCAN+rVV10 is typically 20 to 30% too narrow, by our tests."], "caution": "Some of these results are doubtful; see the notes after them.", "structure": {"cell": {"a": 5.092, "c": 16.386}, "sites": [["K", "4c", 0, 0.5, 0], ["K", "4e", 0, 0, 0.1551], ["O", "2a", 0, 0, 0], ["Br", "4e", 0, 0, 0.356]], "relaxed_in": "r²SCAN+rVV10", "starting_structure": "a measured one from the Crystallography Open Database"}, "values": {"net_doping_per_cm3": [1e+18, 1e+19, 1e+20, 1e+21], "seebeck_coefficient_microvolt_per_K": {"300 K": [715, 517, 319, 132], "600 K": [777, 579, 380, 182], "900 K": [796, 605, 406, 206]}, "seebeck_coefficient_with_scattering_by_density_of_states_microvolt_per_K": {"300 K": [686, 488, 292, 118], "600 K": [776, 578, 380, 192], "900 K": [637, 614, 418, 221]}, "seebeck_coefficient_by_axis_microvolt_per_K": {"a": {"300 K": [715, 517, 320, 132], "600 K": [777, 579, 380, 182], "900 K": [798, 605, 406, 206]}, "c": {"300 K": [null, null, null, null], "600 K": [null, null, null, null], "900 K": [null, null, null, null]}}, "conductivity_over_relaxation_time_1e18_per_ohm_m_s": {"300 K": [0.014, 0.14, 1.4, 14], "600 K": [0.014, 0.14, 1.4, 14], "900 K": [0.013, 0.13, 1.3, 13]}, "conductivity_over_relaxation_time_by_axis_1e18_per_ohm_m_s": {"a": {"300 K": [0.021, 0.21, 2.1, 21], "600 K": [0.021, 0.21, 2.1, 20], "900 K": [0.02, 0.2, 2.0, 19]}, "c": {"300 K": [null, null, null, null], "600 K": [null, null, null, null], "900 K": [null, null, null, null]}}, "undoped_seebeck_coefficient_microvolt_per_K": {"900 K": -486}, "undoped_seebeck_coefficient_with_scattering_by_density_of_states_microvolt_per_K": {"900 K": -768}, "undoped_seebeck_coefficient_by_axis_microvolt_per_K": {"a": {"900 K": -376}, "c": {"900 K": -831}}, "undoped_conductivity_over_relaxation_time_1e18_per_ohm_m_s": {"900 K": 0.002}, "undoped_conductivity_over_relaxation_time_by_axis_1e18_per_ohm_m_s": {"a": {"900 K": 0.0023}, "c": {"900 K": 0.0015}}, "undoped_carriers_of_each_sign_per_cm3": {"900 K": 2.8e+16}, "fermi_level_below_the_valence_band_top_eV": {"300 K": [-0.15, -0.09, -0.03, 0.06], "600 K": [-0.35, -0.23, -0.11, 0.03], "900 K": [-0.56, -0.39, -0.21, -0.01]}, "conductivity_mass_in_electron_masses": {"300 K": [2.0, 2.0, 2.0, 2.0], "600 K": [2.0, 2.0, 2.0, 2.1], "900 K": [2.1, 2.1, 2.1, 2.2]}, "seebeck_mass_in_electron_masses": {"300 K": [5.6, 5.6, 5.5, 5.1], "600 K": [4.5, 4.5, 4.5, 4.1], "900 K": [3.7, 3.7, 3.6, 3.4]}, "highest_power_factor_over_relaxation_time_1e10_W_per_m_K2_s": {"300 K": 25, "600 K": 45, "900 K": 54}, "doping_at_that_power_factor_per_cm3": {"300 K": 7e+20, "600 K": 1e+21, "900 K": 1e+21}, "seebeck_coefficient_at_that_power_factor_microvolt_per_K": {"300 K": 155, "600 K": 182, "900 K": 206}, "gap_of_these_bands_eV": 1.4}, "ground_state": {"method": "r²SCAN+rVV10", "program": "dft", "energy_above_hull_meV_per_atom": 2, "magnetic_order": "none"}, "notes_on_the_results": {"notes": ["The bands have a gap of 1.40 eV, against a gap of 1.41 eV without spin–orbit coupling. Without spin–orbit coupling the ground state has a narrower gap, of 1.31 eV, but these bands' own was kept.", "Within 0.3 eV of their top, the valence bands have maxima at Γ (one valley, shared by 2 bands).", "The sums count the calculated bands' states within 1.2 eV of the band edges, with BoltzTraP2's limit on the Fermi function's argument (fd._FD_XMAX) set to 60. For the second set, our script finds the mean squared velocity at each energy in bins of 0.005 meV, on up to eight randomly shifted k-meshes.", "BoltzTraP2 interpolated the bands from 299 k-points that symmetry leaves distinct, and misses further points near the edges by about 1 meV. The crystal's lattice planes lie up to 8.2 Å apart, so each k-point near a band edge was put on a line of 16 across the zone, at right angles to those planes. As a check, the sums were repeated with lines of half as many, and with a Fourier series that is smoother from one line to the next, each time with other random shifts. That changes the given tables of Seebeck coefficients and conductivities by 5% or less, with a coefficient's size taken as at least 86 μV/K and at most 500. Any that it changes by over 5%, or doesn't give, is null, as is an axis's coefficient wherever its conductivity is. So is any mass or power factor that rests on one, or itself changes by over 10%, or whose best doping isn't settled.", "At 900 K and light doping, the undoped crystal's own electrons and holes shrink the second set's values. Those values then hang on the gap.", "The undoped values hang on the gap, and the coefficient above all on the assumption that electrons and holes have the same relaxation time. At 900 K they hold only for a perfect crystal, since a real one's defects can outnumber so few carriers. At 300 and 600 K so few carriers cross the gap that they aren't given.", "The values without an axis are for grains of all orientations side by side. It can conduct under 5% as well along c as it does at best, so the coefficient there is of little use, and a few carriers of the other sign can set it.", "The highest power factor is sought among the dopings of 10¹⁷ to 10²¹ per cm³ that give the coefficient the carriers' own sign, and leave the Fermi level within 0.5 eV of the gap. At 600 and 900 K it is still rising at one of those limits."]}, "run_times": {"this_property": ["r²SCAN single point, 2 runs (7 atoms): 6 s (75 k-points) and 9 s (200 k-points) on 4 vCPUs (AMD EPYC).", "r²SCAN single point with band energies, 6 runs (7 atoms, 75 k-points): from 5 s (bands at 6 k-points) to 9 s (bands at 49 k-points) on 4 vCPUs (AMD EPYC), summing to 39 s.", "r²SCAN+SOC single point with band energies, 3 runs (7 atoms, 75 k-points): from 9 s (bands at 27 k-points) to 29 s (bands at 100 k-points) on 16 vCPUs (Intel Xeon), summing to 48 s.", "r²SCAN+SOC single point with band energies (7 atoms, 75 k-points, bands at 161 k-points): 97 s on 4 vCPUs (Intel Xeon).", "BoltzTraP2, band interpolation and Boltzmann transport, 3 runs (7 atoms, 4 bands): from 4 s to 6 s (both of those: 299 irreducible k-points) on 4 vCPUs (AMD EPYC), summing to 15 s.", "BoltzTraP2, band interpolation and search for valleys (7 atoms, 4 bands, 144 irreducible k-points): 3 s on 4 vCPUs (AMD EPYC).", "Together these used 24 vCPU-minutes."]}}